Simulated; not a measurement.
{"formula": "Nb2PtAu2", "space_group": "Immm", "property": "optical response and colour of a metal", "method": {"name": "r²SCAN", "program": "dft", "known_error": "In our tests on 21 metals, its reflectance near 633 nm missed the measured one by 4 percentage points in the median, but by 19 to 28 in copper, TiN and AuAl₂, and in an earlier test by 38 in VN."}, "notes": ["The spectrum is that of independent particles, without local fields or spin–orbit coupling. The free electrons' damping isn't calculated, but taken as 0.1 eV. The transitions between bands are smeared by 0.1 eV, and their lifetimes, which would smooth peaks and dips, are left out.", "A reflectance is a flat surface's at normal incidence, and the colour is that of its mirror reflection in daylight. They and ε are means over polarisations. The film is free-standing and has that mean ε, and the sunlight is AM1.5G. The sphere is far smaller than the wavelength, and a value for a range is a mean over photon energy.", "r²SCAN puts the filled d bands of Au too high, so any transitions from them begin too low, in a true metal by some tenths of an eV.", "The lowest plasmon is taken as the first energy at which ε₁ rises through zero with an ε₂ under 2, or under 5 if that zero is sharp. The strongest peak of energy loss can lie far higher. Over 8 eV ε₁ often grazes zero, so the plasmon can be many eV wide, and another zero could have counted. Its energy hasn't been tested against measurement."], "values": {"unscreened_plasma_energy_of_free_electrons_eV": 4.3, "least_unscreened_plasma_energy_over_polarisations_eV": 2.8, "polarisation_of_plasmon_and_onset": "along a", "lowest_plasmon_eV": 12.21, "interband_onset_eV": null, "reflectance_percent": {"450 nm": 52, "550 nm": 54, "633 nm": 56, "650 nm": 56}, "permittivity_at_633_nm": {"ε1": 1.3, "ε2": 25}, "interband_ε2": {"0.5 eV": 61, "0.75 eV": 47, "1 eV": 41, "1.25 eV": 40, "1.5 eV": 32, "2 eV": 24, "3 eV": 16, "5 eV": 12}, "colour_CIELAB": {"L*": 79, "a*": -1, "b*": 2, "C*": 2}, "sunlight_absorbed_by_an_opaque_piece_percent": 40, "daylight_through_a_10_nm_film_percent": 19, "width_of_hyperbolic_range_eV": 0.0, "absorption_of_a_small_sphere_in_water_um2_per_um3": {"400 to 700 nm": 12, "700 to 1350 nm": 4.2}, "mean_interband_ε2_from_800_to_2500_nm": 43}, "structure": {"cell": {"a": 2.863, "b": 4.11, "c": 14.339}, "sites": [["Nb", "4i", 0, 0, 0.4037], ["Pt", "2a", 0, 0, 0], ["Au", "4i", 0, 0, 0.1987]], "relaxed_in": "r²SCAN", "starting_structure": "a calculated one from the Alexandria database"}, "ground_state": {"method": "r²SCAN", "program": "dft", "energy_above_hull_meV_per_atom": 38, "magnetic_order": "none"}, "notes_on_the_results": {"notes": ["The free electrons' plasma energy is 4.30 eV (5.7 along a, 3.9 along b and 2.8 along c). The plasmon is given for light polarised along a, where the crystal conducts best. That polarisation's ε₁ first rises through zero at 1.78 eV, but with an ε₂ of 28 that is too damped to count as a plasmon. The lowest zero that is sharp, or has little loss, is the plasmon at 12.21 eV.", "For light polarised along a, the ε₂ of the transitions between bands is already over 1 at 0.3 eV, the lowest energy that is looked at, so no onset is given. A clear window, in which it stays under 1 just above the plasmon, is looked for only where the plasmon lies under 5 eV.", "At 633 nm, by axis, ε is −2.3 + 31i along a, 0.53 + 18i along b and 5.6 + 26i along c. Depending on the polarisation, it reflects 62% along a, 51% along b and 55% along c, a contrast of 11 points.", "The absorption of a small sphere of it in water has no strong, clear peak between 0.5 and 5 eV, but rises to 44 μm² per μm³ by 5 eV. The sphere's plasmon needs ε₁ near −3.5 and a small ε₂.", "From 1.71 eV to 4.98 eV, ε₁ is negative for one polarisation and positive for another, and that is the widest of several such stretches. But to count as hyperbolic it has to be larger in size than ε₂ in both, and no such range is 0.05 eV wide. Within that stretch it comes nearest at 4.26 eV, where ε is −2.8 + 14i along a, 4.2 + 13i along b and −5.0 + 16i along c."]}, "run_times": {"this_property": ["r²SCAN single point with independent-particle optics (5 atoms, 675 k-points, 83 bands, k·p interpolation between the k-points): 71 s on 4 vCPUs (AMD EPYC)."]}}